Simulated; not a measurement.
{"formula": "Ba2SmInTe5", "space_group": "Cmc2_1", "property": "relaxed structure and ground state", "method": {"name": "PBE", "program": "VASP 6.6.1", "in_general": "The crystal is relaxed with density functional theory in VASP, a plane-wave PAW code, using PBE, a GGA functional, with spin. DFT starts from a learned potential's guess (PET-MAD or PET-OMat) where that lies near the starting structure, and from the starting structure too where the guess goes far. A few collinear magnetic orders are tried wherever a moment survives, and the relaxation keeps the starting symmetry unless such an order lowers it. All this is at 0 K, for perfectly ordered crystals, without zero-point energy, spin–orbit coupling, a Hubbard U or long-range dispersion forces. VASP gives the energies, forces and stresses, and our own optimiser moves the atoms and the cell, with the stress corrected for the finite cutoff.", "caveats": ["Sm's empty 4f level may really lie below the conduction band, and narrow the gap.", "Holding 4f in the core can leave false steps in formation energy against La and Lu, which keep it in the valence. We haven't measured them in PBE. A frozen 4f shell overstates the lanthanides' contraction. In our r²SCAN tests against measured cells, insulators' volumes were typically 2% too large with Pr or Nd and 1 to 2% too small with Dy to Tm, against 0.5% too large with Y, La or Lu.", "Spin–orbit coupling, which is left out, may narrow this gap. In our tests on 257 tellurides, pooled over methods from PBE and r²SCAN to hybrids and G₀W₀, it took 0.2 eV off the gap in the median, and up to 0.6.", "Our PAW files hold the 4f electrons of Sm in the core, as those of a trivalent ion, so its 4f moments and levels are left out unless a method treats that shell by name."]}, "notes": ["Sm is calculated as trivalent, with its 4f electrons held in the core, so their moment and levels are left out.", "Holding 4f in the core can leave false steps in formation energy against La and Lu, which keep it in the valence. We haven't measured them in PBE. A frozen 4f shell overstates the lanthanides' contraction. In our r²SCAN tests against measured cells, insulators' volumes were typically 2% too large with Pr or Nd and 1 to 2% too small with Dy to Tm, against 0.5% too large with Y, La or Lu. Sm's empty 4f level may really lie below the conduction band, and narrow the gap."], "values": {"volume_Å3_per_atom": 37.74, "density_g_per_cm3": 5.76, "formation_energy_eV_per_atom": -1.322, "band_gap_eV": 0.67, "least_direct_gap_eV": 0.67, "magnetic_order_without_4f_moments": "none"}, "structure": {"cell": {"a": 4.605, "b": 20.657, "c": 14.284}, "sites": [["Ba", "4a", 0, 0.1191, 0], ["Ba", "4a", 0, 0.1288, 0.3655], ["Sm", "4a", 0, 0.2094, 0.6635], ["In", "4a", 0, 0.4423, 0.2454], ["Te", "4a", 0, 0.0494, 0.6269], ["Te", "4a", 0, 0.2916, 0.0166], ["Te", "4a", 0, 0.3106, 0.3192], ["Te", "4a", 0, 0.3567, 0.6804], ["Te", "4a", 0, 0.4967, 0.9182]], "relaxed_in": "PBE", "starting_structure": "a measured one from the Crystallography Open Database", "before_relaxation": {"space_group": "Cmc2_1", "cell": {"a": 4.535, "b": 20.151, "c": 14.086}, "sites": [["Ba", "4a", 0, 0.1184, 0], ["Ba", "4a", 0, 0.1293, 0.3657], ["Sm", "4a", 0, 0.2089, 0.6646], ["In", "4a", 0, 0.444, 0.2475], ["Te", "4a", 0, 0.0476, 0.631], ["Te", "4a", 0, 0.2924, 0.0178], ["Te", "4a", 0, 0.3107, 0.3205], ["Te", "4a", 0, 0.3584, 0.6809], ["Te", "4a", 0, 0.496, 0.9199]]}}, "measured": ["Measured at 153 K: a = 4.535 Å, b = 20.151 Å and c = 14.086 Å (Yin et al., Inorganic Chemistry, 2012; COD 4330902). The relaxed volume is 5.6% larger. In the measured cell, the relaxed fractional coordinates put every atom within 0.06 Å of its measured place."], "notes_on_the_results": {"notes": ["Relaxed Ba₂SmInTe₅: space group Cmc2_1, 18 atoms in the primitive cell, 37.74 Å³ per atom, 5.76 g/cm³", "Neighbours: Ba1 and Ba2 have 8 Te at 3.49 to 4.08 Å. Sm has 6 Te at 3.05 to 3.35 Å [SmTe₆ octahedron, angles 84 to 95°]. In has 4 Te (1 at 2.77, 2 at 2.86 and 1 at 2.92 Å) [InTe₄, with angles of 96, 106, 107 and 120°]. Te1 has 2 In at 2.86 Å (107° apart), 1 Sm at 3.35 Å and 2 Ba at 3.92 and 4.08 Å. Te2 has 2 Sm at 3.12 Å (95° apart) and 3 Ba (2 at 3.56 and 1 at 3.57 Å). Te3 has 1 In at 2.92 Å, 2 Sm at 3.23 Å and 3 Ba (2 at 3.75 and 1 at 3.81 Å). Te4 has 1 Sm at 3.05 Å and 4 Ba (2 at 3.49 and 2 at 3.52 Å). Te5 has 1 In at 2.77 Å and 4 Ba (2 at 3.55 and 2 at 3.61 Å).", "Formation energy: −1.322 eV per atom, from bcc Ba (space group Im-3m), rhombohedral Sm (space group R-3m), tetragonal In (space group I4/mmm) and trigonal Te (space group P3_121).", "Magnetism: no moments survive from a start with parallel spins. Sm's 4f moment is left out, since its 4f electrons are held in the core.", "Band gap (PBE): 0.67 eV, direct, at Γ. Spin–orbit coupling, which is left out, may narrow this gap. In our tests on 257 tellurides, pooled over methods from PBE and r²SCAN to hybrids and G₀W₀, it took 0.2 eV off the gap in the median, and up to 0.6."]}, "run_times": {"this_calculation": ["The learned potential PET-OMat, first guess at the structure, which DFT may not use (18 atoms): 9 s on 4 vCPUs (AMD EPYC).", "VASP, PBE single point, 2 runs (18 atoms): 2.2 min (10 k-points, spin-polarised, light settings) and 3.5 min (80 k-points) on 32 vCPUs.", "The learned potential PET-OMat, finite-difference Hessian to precondition DFT's relaxation, 2 runs (18 atoms): 10 to 12 s each on 4 vCPUs (AMD EPYC).", "VASP, PBE relaxation, 2 runs (18 atoms): 5.3 min (40 k-points, 3 steps) and 6.9 min (20 k-points, 4 steps) on 32 vCPUs (AMD EPYC).", "VASP, PBE single point with band energies (18 atoms, 40 k-points, bands at 82 k-points): 7.7 min on 32 vCPUs (AMD EPYC).", "Together these used 14 vCPU-hours."]}}